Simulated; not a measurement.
{"formula": "BaAg2SiSeS3", "space_group": "Cm", "property": "elastic stiffness", "method": {"name": "r²SCAN, from the stresses under small strains with the atoms relaxed, at 0 K", "program": "dft", "known_error": "In our tests of r²SCAN on semiconductors and insulators without moments, the bulk modulus was typically 6% from the measured one (167 crystals), and the shear modulus 4%, mostly too high (57)."}, "notes": ["The remaining notes are on the crystal's structure and ground state.", "r²SCAN puts Cu's and Ag's filled d levels too high, so such a compound's gap is typically 0.6 to 1.1 eV too narrow, and can close."], "caution": "Some of these results are doubtful; see the notes after them.", "structure": {"cell": {"a": 8.16, "b": 9.604, "c": 6.309, "beta": 129.42}, "sites": [["Ag", "4b", 0, 0.2435, 0], ["Ba", "2a", 0.4983, 0, 0.4867], ["Si", "2a", 0.0175, 0, 0.5126], ["Se", "2a", 0.6711, 0, 0.1231], ["S", "2a", 0.0391, 0, 0.8673], ["S", "4b", 0.16, 0.1837, 0.5062]], "relaxed_in": "r²SCAN", "starting_structure": "a calculated one from the Open Quantum Materials Database"}, "values": {"bulk_modulus_GPa": null, "shear_modulus_GPa": null, "young_modulus_GPa": null, "poisson_ratio": null, "elastically_stable": null, "elastic_constants_GPa": null, "density_g_per_cm3": 4.84}, "ground_state": {"method": "r²SCAN", "program": "dft", "energy_above_hull_meV_per_atom": 7, "magnetic_order": "none"}, "notes_on_the_results": {"notes": ["A strain of about 1% moves atoms by up to 0.41 Å, too far for the stresses to be taken as linear in it, so there are no reliable elastic constants. The crystal is very soft along that motion, or unstable. Atoms of the site Ag move furthest, one of them roughly along a, under the strain ε₂ = +1%, ε₄ = −1.5% (x along a and y in the plane of a and b).", "A linear fit to the stresses all the same gives, in GPa, C₁₁ = 53.0, C₁₂ = 36.3, C₁₃ = 39.0, C₂₂ = 91.8, C₂₃ = 37.7, C₃₃ = 97.1, C₄₄ = −11.9, C₅₅ = 20.7, C₆₆ = 13.0, C₁₅ = −0.7, C₂₅ = 0.7, C₃₅ = −0.6, C₄₆ = −14.8 (atoms relaxed under strains of about 1%, x along a and y in the plane of a and b). By those the crystal would be mechanically unstable, but such a fit can't show that it is. These numbers may be far off, and don't count as results."]}, "run_times": {"this_property": ["r²SCAN relaxation in a fixed cell for the elastic constants, 4 runs (8 atoms, 90 k-points): from 35 s (4 steps) to 41 s (5 steps) on 4 vCPUs (AMD EPYC), summing to 2.5 min.", "r²SCAN relaxation in a fixed cell for the elastic constants, 4 runs (8 atoms, 90 k-points): from 32 s (8 steps) to 40 s (12 steps) on 16 vCPUs (AMD EPYC), summing to 2.4 min.", "Together these used 48 vCPU-minutes."]}}